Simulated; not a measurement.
{"material": "amorphous SiO₂/largely crystalline HfO₂ with an oxide layer of 75% Yb and 25% Ba", "family": "dipole layers between amorphous silica and largely crystalline hafnia", "design": {"dopant": "Ba", "codopant": "Yb", "share": 75}, "added_cations_1e14_per_cm2": {"Ba": 1.81, "Yb": 5.44}, "method": "Learned potentials made this structure. NEP89 quenched the two films, and PET-MAD relaxed them, and then, with every mass set to 25 u, melted the middle of the stack at 5000 K, held it at 3200 K for 4.5 ps, cooled it to 1400 K in 9 ps and then to 100 K, and relaxed it. r²SCAN in VASP at 420 eV (PAW, Γ point, dipole correction) then relaxed it for up to 12 steps, towards 0.12 eV/Å. Atoms tagged 0 stayed where the potentials put them, and those tagged 2 moved as one body. A threshold shift is the vacuum step of a blank, which is the same stack with a layer of HfO₂, less this stack's. The learned potential is poor for open 4f shells, so it melted Lu in place of Yb, and only the DFT relaxation tells the two apart. There Yb is trivalent, with its 4f electrons held in the core, so their levels are left out of the gap. Our DFT code has no PAW file of Eu, Gd or Yb with 4f in the core, so VASP calculated these cells. The undoped ones are our DFT code's.", "check_against_measurements": "This method missed its check: for six elements, differences between mean shifts were 0.32 V off, where 0.25 was allowed and predicting no change gives 0.44. That supports a large change's direction, and not its size. The other quantities are unchecked. No measured shift was compared for Ba. No measured shift was compared for Yb.", "limits": "There is no silicon channel, gate metal or fixed charge, and the layer was put at the interface by hand. The potentials have no explicit long-range electrostatics. PET-MAD's energies favour large dipoles more than r²SCAN's do, so it probably exaggerates differences between layers. The slab's free faces can set its gap. The melt's height is fixed by an assumed volume for each oxide, which the added thickness mostly repeats.", "note": "This is one small glass. Its step scatters from glass to glass by 0.6 to 1.2 V, depending on the layer, so only the mean of many is a prediction. A state's shares are of its weight inside VASP's PAW spheres, and another division would give other shares.", "zero_of_the_shifts": "The blank only adds HfO₂ to HfO₂, which should shift nothing, yet its vacuum step lies 0.26 ± 0.05 V from that of the stack with no layer, for an unknown cause. So the zero of these shifts is unsure by about that much, and those from the blank were mostly more negative than the measured ones.", "threshold_shift_of_all_cells_V": {"mean": -0.688, "standard_error": 0.084, "cells": 128, "mean_from_the_stack_with_no_layer": -0.423}, "r2SCAN": {"vacuum_step_hafnia_less_silica_eV": -0.585, "slab_gap_eV": 4.355, "highest_filled_state_shares": {"Si": 0.0, "O": 0.92, "Hf": 0.05, "Ba": 0.0, "Yb": 0.04}, "lowest_empty_state_shares": {"Si": 0.11, "O": 0.32, "Hf": 0.08, "Ba": 0.02, "Yb": 0.47}, "threshold_shift_V": -1.39, "largest_force_left_eV_per_angstrom": 0.336, "dopants": {"Ba": {"effective_coordination_number": 5.61, "oxygen_bond_angstrom": 2.727, "share_of_its_oxygens_on_Si": 0.64, "share_of_its_oxygens_on_Hf": 0.43}, "Yb": {"effective_coordination_number": 5.38, "oxygen_bond_angstrom": 2.207, "share_of_its_oxygens_on_Si": 0.46, "share_of_its_oxygens_on_Hf": 0.61}}, "Si_O_Si_bridges": 41, "oxygens_on_one_Si": 14, "O_O_bonds": 0}, "structure_from_the_learned_potentials": {"cell_angstrom": [10.5, 10.5, 29.0], "elements": "Si Si O O O Si O Si Si O O Si O O Si O O O O O O Si O O Si Si Si Si O O O Si O O O O Si O Si O O O O O Si O O O Si O O Si O Si O O Si O O O Si O Si O O O O O Si O Si O O O O Hf O Hf O Hf O O Hf O Hf Hf O O Hf O O O Hf O Hf O Hf O O O Hf O Hf O Hf Hf O Hf O O O O O O O O O O O O Hf O O O O Hf Hf O O Hf O O O Hf Hf Hf O Hf O O Hf O O O O Ba O Yb O O O O Yb O O Yb O Yb Yb Ba Yb O O", "tags": "0110110001000111101101101011110110011101111111001001001110100000110001002121111122221222211212122111112211122121112121212212121212222122211122111111111111111111111", "positions_angstrom": [[5.265, 9.789, 6.207], [7.428, 5.817, 9.224], [0.358, 7.096, 15.151], [4.364, 3.748, 6.612], [8.454, 5.22, 10.334], [0.923, 3.554, 12.461], [2.082, 4.79, 7.263], [4.171, 7.804, 8.221], [0.012, 1.104, 6.934], [3.349, 9.218, 11.942], [4.382, 6.175, 7.94], [0.307, 8.926, 5.943], [2.952, 1.602, 7.417], [0.829, 1.871, 12.623], [9.786, 7.558, 11.142], [6.829, 1.31, 13.173], [3.981, 6.268, 11.614], [5.263, 8.869, 7.585], [9.102, 0.781, 14.466], [8.487, 7.252, 12.051], [6.665, 4.502, 8.733], [5.108, 7.269, 10.953], [1.78, 2.927, 9.146], [0.81, 10.486, 6.046], [1.896, 1.046, 13.58], [8.231, 9.89, 6.18], [0.326, 8.174, 16.315], [7.323, 7.816, 13.042], [2.396, 4.112, 12.046], [3.3, 1.111, 12.747], [0.596, 0.721, 8.432], [6.756, 1.145, 11.504], [1.899, 1.533, 15.107], [3.448, 6.298, 5.571], [4.139, 8.991, 5.281], [0.191, 8.59, 11.965], [3.702, 0.187, 11.392], [6.711, 2.659, 10.82], [2.056, 1.378, 8.75], [1.608, 9.209, 16.386], [9.31, 8.24, 9.758], [9.489, 9.104, 16.402], [6.34, 6.688, 10.033], [4.923, 4.2, 13.025], [10.022, 4.877, 10.251], [5.305, 0.45, 11.149], [1.498, 8.148, 5.152], [10.365, 4.466, 8.739], [7.53, 0.267, 14.314], [6.758, 9.815, 5.521], [2.825, 8.132, 7.362], [5.819, 3.424, 9.662], [8.307, 6.558, 8.032], [2.994, 7.885, 5.755], [4.248, 8.072, 9.805], [2.834, 0.646, 10.027], [3.967, 4.605, 11.849], [8.932, 0.849, 6.571], [0.218, 6.25, 10.819], [9.318, 9.075, 5.253], [3.603, 5.219, 6.832], [0.397, 2.699, 6.824], [4.455, 2.186, 7.219], [5.073, 0.924, 6.382], [4.531, 4.074, 10.389], [10.355, 3.679, 11.245], [5.297, 2.321, 8.618], [10.45, 8.149, 7.361], [1.056, 3.74, 7.932], [5.931, 7.975, 12.178], [9.045, 8.014, 8.19], [8.076, 9.159, 7.613], [2.069, 5.891, 23.789], [3.881, 9.895, 18.183], [9.064, 5.891, 23.785], [9.048, 8.886, 18.563], [7.525, 7.535, 18.119], [3.75, 6.164, 19.755], [0.324, 7.555, 17.894], [7.301, 1.028, 19.683], [9.058, 3.081, 23.845], [2.063, 0.64, 23.795], [0.316, 1.932, 23.423], [0.319, 0.679, 21.839], [8.979, 3.631, 18.219], [9.071, 9.77, 22.325], [9.069, 0.642, 23.796], [0.315, 3.405, 22.036], [3.816, 7.181, 23.421], [9.051, 4.812, 20.11], [5.586, 4.862, 20.206], [5.566, 8.33, 23.848], [7.324, 6.181, 19.784], [5.562, 0.64, 23.781], [2.084, 8.817, 18.55], [7.324, 0.673, 21.838], [2.067, 4.518, 22.317], [9.127, 2.153, 19.83], [0.325, 4.801, 18.168], [2.138, 10.078, 20.166], [3.844, 6.146, 16.26], [5.556, 10.056, 20.147], [9.062, 4.516, 22.319], [7.302, 5.927, 21.839], [0.308, 6.124, 19.722], [3.853, 0.946, 19.646], [7.305, 4.96, 18.228], [5.559, 4.52, 22.321], [2.069, 3.083, 23.846], [9.174, 7.367, 19.947], [2.066, 8.333, 23.847], [5.493, 4.974, 16.118], [3.738, 2.204, 17.909], [3.298, 7.269, 17.955], [7.321, 8.651, 22.036], [2.019, 2.121, 19.75], [5.562, 5.888, 23.799], [9.056, 10.102, 20.204], [3.804, 0.671, 21.834], [2.3, 4.675, 16.365], [5.567, 9.762, 22.318], [5.559, 3.081, 23.846], [1.948, 7.373, 20.011], [3.818, 8.647, 22.028], [7.338, 10.035, 18.274], [3.811, 1.931, 23.415], [2.164, 3.612, 18.231], [3.814, 3.395, 22.02], [5.541, 2.065, 19.866], [7.316, 7.18, 23.423], [0.319, 8.651, 22.026], [0.321, 5.928, 21.834], [7.309, 3.401, 22.026], [0.302, 1.081, 19.769], [0.319, 7.184, 23.417], [2.068, 9.769, 22.319], [3.821, 5.924, 21.837], [5.717, 8.744, 18.34], [2.054, 4.788, 20.106], [5.414, 7.716, 16.617], [7.312, 1.934, 23.417], [9.072, 8.331, 23.848], [0.312, 10.175, 18.33], [8.842, 4.53, 16.256], [7.851, 9.342, 13.463], [7.207, 4.041, 13.692], [8.162, 0.447, 11.171], [5.583, 3.555, 18.282], [7.406, 2.333, 18.034], [0.211, 2.28, 17.63], [7.243, 6.789, 14.261], [3.839, 4.829, 18.292], [9.774, 10.496, 12.466], [5.5, 7.335, 19.726], [3.204, 7.128, 14.674], [0.186, 0.625, 16.208], [0.317, 4.216, 13.763], [2.114, 8.074, 13.152], [0.335, 5.022, 15.666], [4.14, 0.081, 15.685], [7.128, 6.273, 16.356], [6.568, 0.159, 15.531], [1.262, 10.05, 13.668]]}, "structure_after_r2SCAN": {"cell_angstrom": [10.5, 10.5, 29.0], "elements": "Si Si O O O Si O Si Si O O Si O O Si O O O O O O Si O O Si Si Si Si O O O Si O O O O Si O Si O O O O O Si O O O Si O O Si O Si O O Si O O O Si O Si O O O O O Si O Si O O O O Hf O Hf O Hf O O Hf O Hf Hf O O Hf O O O Hf O Hf O Hf O O O Hf O Hf O Hf Hf O Hf O O O O O O O O O O O O Hf O O O O Hf Hf O O Hf O O O Hf Hf Hf O Hf O O Hf O O O O Ba O Yb O O O O Yb O O Yb O Yb Yb Ba Yb O O", "tags": "0110110001000111101101101011110110011101111111001001001110100000110001002121111122221222211212122111112211122121112121212212121212222122211122111111111111111111111", "positions_angstrom": [[5.265, 9.789, 6.207], [7.415, 5.83, 9.216], [0.662, 7.625, 14.915], [4.364, 3.748, 6.612], [8.456, 5.289, 10.329], [1.014, 3.771, 12.437], [2.082, 4.79, 7.263], [4.171, 7.804, 8.221], [0.012, 1.104, 6.934], [3.488, 9.338, 11.938], [4.382, 6.175, 7.94], [0.307, 8.926, 5.943], [2.952, 1.602, 7.417], [0.933, 2.093, 12.549], [9.877, 7.719, 11.056], [6.682, 1.277, 13.195], [4.116, 6.374, 11.641], [5.263, 8.869, 7.585], [9.117, 1.116, 14.285], [8.604, 7.4, 11.969], [6.665, 4.502, 8.733], [5.172, 7.395, 10.928], [1.777, 2.924, 9.151], [0.81, 10.486, 6.046], [2.076, 1.288, 13.42], [8.231, 9.89, 6.18], [0.637, 8.744, 16.072], [7.432, 7.989, 12.907], [2.46, 4.309, 11.958], [3.433, 1.303, 12.524], [0.596, 0.721, 8.432], [6.771, 1.233, 11.512], [2.169, 1.832, 14.907], [3.448, 6.298, 5.571], [4.139, 8.991, 5.281], [0.284, 8.775, 11.84], [3.807, 0.265, 11.274], [6.698, 2.734, 10.838], [2.056, 1.378, 8.75], [1.921, 9.752, 16.127], [9.322, 8.379, 9.711], [9.818, 9.693, 16.127], [6.352, 6.76, 9.984], [4.971, 4.266, 13.007], [10.026, 4.988, 10.218], [5.398, 0.481, 11.001], [1.498, 8.148, 5.152], [10.365, 4.466, 8.739], [7.632, 0.388, 14.291], [6.758, 9.815, 5.521], [2.825, 8.132, 7.362], [5.813, 3.444, 9.658], [8.307, 6.558, 8.032], [2.994, 7.885, 5.755], [4.233, 8.121, 9.792], [2.866, 0.621, 9.958], [4.05, 4.712, 11.825], [8.932, 0.849, 6.571], [0.254, 6.391, 10.676], [9.318, 9.075, 5.253], [3.603, 5.219, 6.832], [0.397, 2.699, 6.824], [4.455, 2.186, 7.219], [5.073, 0.924, 6.382], [4.545, 4.158, 10.353], [10.38, 3.879, 11.294], [5.297, 2.321, 8.618], [10.45, 8.149, 7.361], [1.056, 3.74, 7.932], [6.046, 8.208, 12.05], [9.045, 8.014, 8.19], [8.076, 9.159, 7.613], [2.432, 6.708, 23.472], [4.244, 10.564, 17.8], [9.427, 6.708, 23.469], [9.42, 9.589, 18.312], [7.893, 8.292, 17.78], [4.104, 6.995, 19.461], [0.623, 8.176, 17.647], [7.646, 1.776, 19.406], [9.42, 3.898, 23.528], [2.426, 1.457, 23.478], [0.678, 2.749, 23.106], [0.682, 1.496, 21.523], [9.299, 4.34, 18.045], [9.434, 10.586, 22.009], [9.432, 1.459, 23.48], [0.678, 4.222, 21.72], [4.179, 7.997, 23.105], [9.428, 5.592, 19.837], [5.92, 5.703, 19.933], [5.929, 9.147, 23.532], [7.628, 7.01, 19.5], [5.925, 1.457, 23.465], [2.458, 9.547, 18.235], [7.687, 1.49, 21.522], [2.43, 5.335, 22.001], [9.457, 2.908, 19.597], [0.666, 5.456, 17.904], [2.522, 10.852, 19.833], [4.183, 6.636, 16.103], [5.935, 10.814, 19.766], [9.425, 5.333, 22.003], [7.665, 6.744, 21.522], [0.658, 6.86, 19.43], [4.227, 1.655, 19.33], [7.652, 5.692, 18.05], [5.922, 5.337, 22.005], [2.432, 3.899, 23.529], [9.502, 8.116, 19.685], [2.429, 9.15, 23.53], [5.83, 5.432, 16.003], [4.108, 2.995, 17.78], [3.498, 7.909, 17.603], [7.684, 9.468, 21.72], [2.301, 2.87, 19.48], [5.924, 6.705, 23.483], [9.453, 10.865, 19.914], [4.167, 1.488, 21.517], [2.638, 5.204, 16.128], [5.93, 10.579, 22.001], [5.922, 3.898, 23.529], [2.298, 8.16, 19.73], [4.18, 9.464, 21.712], [7.8, 10.798, 18.008], [4.174, 2.748, 23.098], [2.557, 4.342, 18.053], [4.176, 4.212, 21.704], [5.908, 2.799, 19.656], [7.678, 7.997, 23.106], [0.682, 9.468, 21.71], [0.684, 6.745, 21.518], [7.672, 4.218, 21.71], [0.623, 1.807, 19.454], [0.682, 8.001, 23.1], [2.431, 10.585, 22.003], [4.184, 6.741, 21.521], [6.15, 9.575, 17.863], [2.406, 5.586, 19.822], [5.693, 8.185, 16.364], [7.675, 2.751, 23.101], [9.434, 9.147, 23.532], [0.676, 10.84, 18.038], [9.107, 5.173, 16.075], [8.005, 9.47, 13.44], [7.133, 4.118, 14.036], [8.224, 0.625, 11.219], [5.916, 4.295, 18.107], [7.726, 3.072, 17.767], [0.407, 2.912, 17.355], [7.286, 6.93, 14.073], [4.183, 5.592, 18.054], [9.892, 10.722, 12.412], [5.825, 8.151, 19.273], [3.484, 7.636, 14.53], [0.414, 1.229, 15.991], [0.527, 4.461, 13.773], [2.113, 8.236, 13.049], [0.619, 5.531, 15.54], [4.346, -0.336, 14.947], [7.46, 6.822, 16.175], [6.756, 0.147, 15.58], [1.41, 10.3, 13.495]]}, "run_times": ["melt and quench of 2 cells with the learned potential PET-MAD, 64 runs (163 atoms): 3,443 to 9,035 s each on 4 vCPUs (AMD EPYC, Intel Xeon).", "r²SCAN relaxation in VASP, 128 runs (163 atoms): 1,469 to 5,126 s each on 16 vCPUs (AMD EPYC, Intel Xeon).", "HSE06 single point in VASP, 4 runs (163 atoms): 1,320 to 2,649 s each on 16 vCPUs (AMD EPYC, Intel Xeon)."]}